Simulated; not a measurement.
{"formula": "MgNiPuO6", "space_group": "C2/c", "property": "orbital make-up of the electronic states", "method": {"name": "r²SCAN+U (U = 2.4 eV on Ni and 1 eV on Pu), with Löwdin's projections of the states", "program": "dft", "known_error": "We haven't tested it with a U on an f shell, and without a U another choice of orbitals often changes a share by 10 to 60% of itself, and typically moves a centre by 0.1 eV, or by 0.3 for an early metal's d and 0.7 for a metal's p."}, "notes": ["The DFT code projects the states on free atoms' orbitals, made orthogonal by Löwdin's method, and our own script averages over energy, so counts and shares are approximate.", "A shell's centre is the mean energy of the middle 80% of its filled states, over all its element's atoms, and its marks are the means around their 10% and 90% points. Its count includes its share of the bonds, so a formally empty shell has one too.", "What a shell has below the lowest energy that is counted, as in the 2s bands of N, O and F, is left out, so its count can be short.", "Energies are from the valence-band top, and states are counted down to −12 eV. A shell may have gaps between its marks, so its centre is a mean and needn't be a level. Weight in a distant band can pull a mark far out, and the centre too.", "The U lowers the filled states of the shell that it acts on and raises the empty ones, so these figures depend on its size.", "In reality the 5f states of Pu are much changed by spin–orbit coupling and by correlation, which are left out, so their figures are only a rough guide.", "The shares of the highest filled and the lowest empty state are means over any states that are degenerate with them. Those within 0.3 eV can differ, since a flatter band nearby can outweigh that state.", "The rest of the states lies in shells that aren't named, such as most elements' outer s, or in no orbital, as between the atoms. Most metals' empty p shells aren't projected on, so their neighbours' counts and shares take in part of that weight.", "The d shell of Pu is wide enough to take in part of the neighbours' states, so its weight in the filled states can be too high.", "The remaining notes are on the crystal's structure and ground state.", "In our tests on oxides, the gap in r²SCAN with a U missed measured ones by 0.5 eV on average, and was about as often too wide as too narrow.", "r²SCAN+U can choose the wrong magnetic order, or give one to a crystal that really has none."], "caution": "The crystal's structure or ground state is in some doubt; see the notes after the results.", "values": {"filled_shells": {"Ni 3d": {"electrons_per_atom": 8.0, "centre_eV": -3.51, "lower_mark_eV": -5.3, "upper_mark_eV": -1.1}, "Pu 6d": {"electrons_per_atom": 1.6, "centre_eV": -4.13, "lower_mark_eV": -5.6, "upper_mark_eV": -1.9}, "Pu 5f": {"electrons_per_atom": 4.7, "centre_eV": -2.16, "lower_mark_eV": -4.0, "upper_mark_eV": -1.0}, "O 2p": {"electrons_per_atom": 4.7, "centre_eV": -2.72, "lower_mark_eV": -5.0, "upper_mark_eV": -0.6}}, "shares_within_0.3_eV_of_the_valence_band_top_percent": {"O 2p": 77, "Ni 3d": 13, "Pu 5f": 5, "Pu 6d": 1, "the rest": 4}, "shares_within_0.3_eV_of_the_conduction_band_bottom_percent": {"O 2p": 44, "Ni 3d": 31, "Pu 5f": 21, "Pu 6d": 1, "the rest": 4}, "shares_of_the_highest_filled_state_percent": {"O 2p": 74, "Ni 3d": 16, "Pu 5f": 3, "the rest": 5}, "shares_of_the_lowest_empty_state_percent": {"O 2p": 39, "Ni 3d": 30, "Pu 5f": 26, "Pu 6d": 1, "the rest": 4}}, "structure": {"cell": {"a": 5.201, "b": 8.554, "c": 9.146, "beta": 91.81}, "sites": [["Mg", "4a", 0, 0, 0], ["Ni", "4e", 0, 0.3259, 0.25], ["Pu", "4e", 0, 0.6653, 0.25], ["O", "8f", 0.1476, 0.4898, 0.3682], ["O", "8f", 0.1619, 0.1711, 0.3639], ["O", "8f", 0.1622, 0.1739, 0.8711]], "relaxed_in": "r²SCAN+U (U = 2.4 eV on Ni and 1 eV on Pu)", "starting_structure": "a calculated one from the Alexandria database"}, "ground_state": {"method": "r²SCAN+U", "program": "dft", "energy_above_hull_meV_per_atom": 181, "magnetic_order": "antiferromagnetic"}, "notes_on_the_results": {"notes": ["The remaining notes are on the crystal's structure and ground state.", "The crystal's relaxation began in space group P-31c with 18 atoms in the primitive cell, and didn't keep that symmetry.", "The ground state's moments on plutonium are the spins alone, without the orbital moments that spin–orbit coupling brings. The real moments on plutonium, and their order, may be quite different, or they may vanish.", "Against the structure on which the magnetic orders were first compared, the lowest one's relaxation strains the crystal by up to 3.4% and shifts atoms by up to 0.08 Å.", "The electrons with a U may settle in several states, and this is the lowest that a search found in this cell."]}, "run_times": {"this_property": ["r²SCAN+U single point with density of states (36 atoms, 96 k-points, 462-point k-mesh for the density of states, spin-polarised): 8.1 min on 16 vCPUs (Intel Xeon)."]}}